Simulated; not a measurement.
{"property": "adsorption energy", "adsorbate": "HI", "adsorbate_name": "hydrogen iodide", "adsorbate_formula": "HI", "surface": "a free monolayer of MoS₂", "series": ["Adsorption of the hydrogen halides on a free monolayer of MoS₂, changing the halogen"], "definition": "The energy of the slab with one adsorbate, less those of the relaxed clean slab and the free adsorbate, so that a negative one means binding. It has no zero-point, thermal or spin–orbit term.", "method": "Plane-wave PAW DFT, with a dipole correction and Gaussian smearing of 0.01 eV, extrapolated to none. r²SCAN+rVV10 relaxed the slabs at a cutoff of 570 eV with a shifted 2×2 mesh. rev-vdW-DF2, RPBE-D3, HSE06-D3 and ωB97M-V are self-consistent single points on those structures, at 510 eV (570 for ωB97M-V). D3 is the dftd3 library's, with zero damping for RPBE and Becke–Johnson damping for HSE06. The free adsorbate is in a box, at Γ. The DFT code's cutoffs are the middle of a smooth edge, and its single points have its search for lower electronic states. The slab's runs have no spin, and that with the adsorbate was tested for a magnetic state.", "slab": "The sheet has the bulk crystal's lattice, and one atom is held so that it can't drift. Its cell has 32 S and 16 Mo, and one adsorbate on one side, which is 0.72 per nm².", "search": "The learned potential PET-MAD with D3 proposed poses from 80 starts and 24 further moves. DFT took a few steps in 10 trials, and went on to relax 4. The search was for the whole molecule, and didn't look for its reactions, whose products may lie much lower. Starts were put in contact, so a barrier may lie between the gas and a structure here.", "known_errors": "Against 9 measured energies of hydrocarbons, N₂ and CO on graphite or graphene, r²SCAN+rVV10 passed our check. It missed them by 0.01 eV on average (3% of their mean), and changes between like cases by 0.02 eV (7%). The other methods' errors in the energies were 6% in rev-vdW-DF2 and 6% in RPBE-D3. None of those adsorbates had I, so this case counts as unchecked. In 76 adsorptions of molecules on silicon and, less often, its oxide and nitride, mostly weak ones, the mean differences from our values corrected to CCSD(T) were 8% (0.05 eV) for r²SCAN+rVV10, 10% for rev-vdW-DF2, 12% for ωB97M-V, 15% for RPBE-D3 and 17% for HSE06-D3. In 70 random cases, two searches that were at least as thorough as this one differed by over 0.05 eV in five (by up to 1.2 eV, or about 50%), and in a sixth only one of them found a minimum with the molecule whole. So a lower structure is missed in a few per cent or more. In 25 cases, 1.3 to 2 times the area moved the energy by 0.02 eV on average (1%), and 0.19 at most. In 27 cases on nine crystalline faces, a slab half as thick again moved it by 0.01 eV on average (1%) and 0.08 at most, but on rutile TiO₂(110) the thickness moved it by up to 0.3 eV (12%).", "adsorption_energy_eV": {"r²SCAN+rVV10": -0.2, "rev-vdW-DF2": -0.2, "RPBE-D3": -0.22, "HSE06-D3": -0.35, "ωB97M-V": -0.23}, "agreement": "The 5 functionals agree on the sign. They span 0.15 eV, or 75% of r²SCAN+rVV10's value.", "in_r²SCAN+rVV10": {"geometry": {"about": "A bond here is a distance within 0.4 Å of the sum of two covalent radii, or 0.3 Å with H.", "binding": "No atom of it is within bonding distance of the surface, and it has no ordinary hydrogen bond.", "pair_that_comes_nearest_to_a_bond_ang": {"adsorbate I to surface S": 3.47}, "height_of_its_lowest_I_over_the_outermost_S_ang": 3.35, "its_most_changed_bonds_free_and_adsorbed_ang": {"I–H": [[1.612, 1.619]]}, "largest_move_in_the_slab_but_for_H_ang": {"S": 0.01}, "shortest_distance_to_its_periodic_images_ang": 12.35}, "parts_of_the_energy_eV": {"straining_the_slab": 0.0, "straining_the_adsorbate": 0.0, "joining_the_two_in_those_shapes": -0.2}, "rVV10's_term_within_the_whole_eV": -0.14, "bader_charges_e": {"net_on_the_adsorbate's_atoms": 0.0}, "dipole_of_the_free_adsorbate_debye": 0.48, "shift_of_the_vacuum_level_on_adsorption_eV": -0.11, "vibrations": {"about": "Harmonic and unscaled. The slab is fixed. Modes against the surface are rough, and those under 100 cm⁻¹ aren't listed.", "free_per_cm": [2319], "adsorbed_per_cm": [2280, 177, 174], "change_of_zero_point_energy_on_adsorption_eV": 0.02}, "other_relaxed_structures": [{"binding": "No atom of it is within bonding distance of the surface. It donates 1 hydrogen bond.", "energy_from_the_same_zero_eV": -0.19}], "structure": {"about": "In Å, from the slab's nearest atom, with z along the outward normal.", "cell_ang": [[12.693, 0.0, 0.0], [-6.346, 10.992, 0.0], [0.0, 0.0, 20.0]], "adsorbate": ["I -0.74 0.41 3.36", "H -1.18 0.66 4.90"], "nearest_atoms_of_the_slab": ["S 0.00 0.00 0.00", "S -3.18 0.00 0.01", "S -1.59 2.75 0.01", "S -1.59 -2.75 0.01", "S 1.58 2.75 0.01", "Mo -1.59 0.92 -1.55", "S 1.58 -2.75 0.01", "S 3.17 0.00 0.01", "Mo 0.00 -1.83 -1.55", "Mo 1.59 0.92 -1.55"]}}, "orbital_levels_from_the_vacuum_eV": {"about": "A thin slab's edges differ from a thick crystal's, and may be those of either face. An empty level within 1.2 eV of the vacuum is left out.", "r²SCAN+rVV10": {"clean_slab_over_the_whole_zone": {"highest_filled": -6.16, "lowest_empty": -4.4}, "free_adsorbate": {"highest_filled": -7.08, "lowest_empty": -1.46}, "clean_slab_on_the_mesh": {"highest_filled": -6.19, "lowest_empty": -4.34}, "with_the_adsorbate_on_the_mesh": {"highest_filled": -6.07, "lowest_empty": -4.23, "shares_of_those_on_the_adsorbate": [0.0, 0.0]}}, "HSE06": {"clean_slab_over_the_whole_zone": {"highest_filled": -6.38, "lowest_empty": -4.23}, "free_adsorbate": {"highest_filled": -7.58, "lowest_empty": -1.39}, "clean_slab_on_the_mesh": {"highest_filled": -6.44, "lowest_empty": -4.16}, "with_the_adsorbate_on_the_mesh": {"highest_filled": -6.34, "lowest_empty": -4.07, "shares_of_those_on_the_adsorbate": [0.0, 0.0]}}}, "runs_below": "They are those on the slab with its adsorbate, and any that ran out of memory. The references' had like inputs, and are left out with their warnings. The first steps were stopped after six on purpose, which the DFT code can call a failure.", "run_times": ["search for poses with the learned potential PET-MAD-S 1.6.0 and D3 (50 atoms): 167 s on 16 vCPUs (AMD EPYC).", "r²SCAN+rVV10 first steps from several poses in the DFT code, 3 runs (50 atoms): 249 to 526 s each on 8 vCPUs (AMD EPYC).", "r²SCAN+rVV10 forces at displaced structures, for vibrations, in the DFT code (50 atoms): 335 s on 8 vCPUs (AMD EPYC).", "r²SCAN+rVV10 single point, 3 runs (50 atoms): 340 to 1,060 s each on 8 vCPUs (AMD EPYC, Intel Xeon).", "rev-vdW-DF2 and RPBE single points (50 atoms): 39 s on 8 vCPUs (AMD EPYC).", "HSE06 single point (50 atoms): 1,386 s on 8 vCPUs (Intel Xeon).", "run in the DFT code that needed more memory: 1,778 s on 8 vCPUs (AMD EPYC).", "ωB97M-V single point (50 atoms): 1,595 s on 16 vCPUs (Intel Xeon)."]}